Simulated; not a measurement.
{"formula": "Hg4CdS5", "space_group": "P3m1", "property": "effective masses", "method": {"name": "HSE06 with spin–orbit coupling and without phonons, as the bare bands' conductivity masses, averaged over each edge's carriers at 300 K", "program": "dft"}, "caution": "Some of these results are doubtful; see the notes after them.", "structure": {"cell": {"a": 4.165, "c": 33.946}, "sites": [["Hg", "1a", 0, 0, 0], ["Hg", "1a", 0, 0, 0.1988], ["Hg", "1a", 0, 0, 0.3979], ["Hg", "1a", 0, 0, 0.5987], ["Hg", "1a", 0, 0, 0.7994], ["Hg", "1b", "1/3", "2/3", 0.4984], ["Hg", "1b", "1/3", "2/3", 0.6991], ["Hg", "1b", "1/3", "2/3", 0.8998], ["Cd", "1b", "1/3", "2/3", 0.1], ["Cd", "1b", "1/3", "2/3", 0.2989], ["S", "1a", 0, 0, 0.1235], ["S", "1a", 0, 0, 0.3225], ["S", "1a", 0, 0, 0.5233], ["S", "1a", 0, 0, 0.724], ["S", "1a", 0, 0, 0.9247], ["S", "1b", "1/3", "2/3", 0.025], ["S", "1b", "1/3", "2/3", 0.224], ["S", "1b", "1/3", "2/3", 0.423], ["S", "1b", "1/3", "2/3", 0.6237], ["S", "1b", "1/3", "2/3", 0.8244]], "relaxed_in": "r²SCAN+rVV10", "starting_structure": "a calculated one from the Alexandria database"}, "values": {"electron_mass_mₑ": 0.088, "electron_mass_in_the_lightest_direction_mₑ": 0.084, "electron_mass_in_the_heaviest_direction_mₑ": 0.096, "electron_density_of_states_mass_mₑ": 0.081, "effective_density_of_conduction_states_at_300_K_per_cm3": 5.8e+17, "hole_mass_mₑ": 1.2, "hole_mass_in_the_lightest_direction_mₑ": 0.83, "hole_mass_in_the_heaviest_direction_mₑ": "over 50", "hole_density_of_states_mass_mₑ": 1.1, "effective_density_of_valence_states_at_300_K_per_cm3": 2.8e+19}, "ground_state": {"method": "r²SCAN+rVV10", "program": "dft", "energy_above_hull_meV_per_atom": 36, "magnetic_order": "none"}, "notes_on_the_results": {"notes": ["Electrons at 300 K, from the DFT code's levels in HSE06, with spin–orbit coupling. The sums are on a k-mesh of 60,840 points, calculated only where there are carriers. HSE06's levels were found at 75 distinct points, and give a gap of 0.64 eV. The electrons lie in one valley at Γ.", "Over all their valleys, the conductivity mass is 0.084 mₑ in the ab plane and 0.096 along c, with a harmonic mean of 0.088. The density-of-states mass is 0.081 mₑ, and so the complexity factor is 0.9, which is that mass over the conductivity mass's harmonic mean in all three directions, both unrounded, to the power 3/2. Among the calculated states within 0.1 eV of the edge, the next band lies at least 0.49 eV higher at the same wavevector. At the centre of the edge's valley, the two are 0.80 eV apart.", "By our limits, HSE06 was made self-consistent on a thinned k-mesh here. In our tests such a mesh left light masses up to 18% off where the direct gap was under 0.8 eV.", "Holes at 300 K, from the DFT code's levels in HSE06, with spin–orbit coupling. The sums are on a k-mesh of 3,456 points, calculated only where there are carriers. HSE06's levels were found at 74 distinct points, and give a gap of 0.64 eV. The holes lie in one valley at Γ.", "Over all their valleys, the conductivity mass is 0.83 mₑ in the ab plane and 82 along c, with a harmonic mean of 1.23. The density-of-states mass is 1.08 mₑ, and so the complexity factor is 0.8, which is that mass over the conductivity mass's harmonic mean in all three directions, both unrounded, to the power 3/2. Among the calculated states within 0.1 eV of the edge, the next band lies at least 0.03 eV lower at the same wavevector.", "A mass over 50 mₑ is only rough.", "The remaining notes are on the crystal's structure and ground state.", "In r²SCAN+rVV10, a gap as narrow as this crystal's is often half the real one, or less."], "on_the_method": {"known_error": "We have no test on so narrow a gap, and in our tests on 15 crystals without moments and with gaps over 1 eV, HSE06's electron masses were typically 10% from the measured ones, while holes' are less sure."}}, "run_times": {"this_property": ["HSE06 single point (20 atoms, 49 k-points): 59 s on 16 vCPUs (AMD EPYC).", "HSE06 single point with band energies (20 atoms, 49 k-points, bands at 4 k-points): 57 s on 32 vCPUs (AMD EPYC).", "r²SCAN single point with band energies, 2 runs (20 atoms, 25 k-points, bands at 58 k-points): 33 to 38 s each on 16 vCPUs (AMD EPYC).", "r²SCAN+SOC single point with band energies, 4 runs (20 atoms, 25 k-points, bands at 29 k-points): 95 s to 2.1 min each on 32 vCPUs (AMD EPYC), summing to 7.5 min.", "HSE06+SOC single point with band energies, 27 runs (20 atoms, 16 k-points): from 8.1 min (bands at 2 k-points) to 46 min (bands at 8 k-points) on 16 vCPUs, summing to 7.9 h.", "Together these used 131 vCPU-hours."]}}